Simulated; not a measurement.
{"formula": "La3IrAl3Sn2", "space_group": "P-62m", "property": "orbital make-up of the electronic states", "method": {"name": "r²SCAN, with Löwdin's projections of the states", "program": "our DFT code", "known_error": "In our tests on 61 crystals, our DFT code and VASP agreed within 0.05 eV on a centre and 1 point on a share nine times in ten, but another choice of orbitals often changes a share by 10 to 60% of itself, and typically moves a centre by 0.1 eV, or by 0.3 for an early metal's d and 0.7 for a metal's p."}, "notes": ["Our DFT code projects the states on free atoms' orbitals, made orthogonal by Löwdin's method, and our own script averages over energy, so counts and shares are approximate.", "A shell's centre is the mean energy of the middle 80% of its filled states, over all its element's atoms, and its marks are the means around their 10% and 90% points. Its count includes its share of the bonds, so a formally empty shell has one too.", "Energies are from the Fermi level, and states are counted down to −12 eV, or −17 for La 5d, Al 3p, Sn 5s and Sn 5p. A shell may have gaps between its marks, so its centre is a mean and needn't be a level. Weight in a distant band can pull a mark far out, and the centre too.", "Densities of states are of both spins, and are converged to about 5%, except beside narrow peaks and in dips. Those at the Fermi level are averaged over about 0.1 eV, so beside a steep edge they take in its tail.", "The rest of the states lies in shells that aren't named, such as most elements' outer s, or in no orbital, as between the atoms. Most metals' empty p shells aren't projected on, so their neighbours' counts and shares take in part of that weight.", "The d shell of La is wide enough to take in part of the neighbours' states, so its weight in the filled states and at the Fermi level can be too high.", "The f shell of La is empty in the free atom, so its count is mixed in from other states, and its weight in the filled states and at the Fermi level depends much on the projection.", "These states are calculated without spin–orbit coupling, which would split Ir 5d and Sn 5p."], "structure": {"cell": {"a": 7.572, "c": 4.492}, "sites": [["La", "3f", 0.3941, 0, 0], ["Ir", "1a", 0, 0, 0], ["Al", "3g", 0.7906, 0, 0.5], ["Sn", "2d", "1/3", "2/3", 0.5]], "relaxed_in": "r²SCAN", "starting_structure": "a calculated one from the Alexandria database"}, "values": {"filled_shells": {"La 5d": {"electrons_per_atom": 2.2, "centre_eV": -2.37, "lower_mark_eV": -6.4, "upper_mark_eV": -0.5}, "La 4f": {"electrons_per_atom": 0.2, "centre_eV": -1.88, "lower_mark_eV": -4.4, "upper_mark_eV": -0.5}, "Ir 5d": {"electrons_per_atom": 7.9, "centre_eV": -2.9, "lower_mark_eV": -4.4, "upper_mark_eV": -1.7}, "Al 3p": {"electrons_per_atom": 2.0, "centre_eV": -3.11, "lower_mark_eV": -7.2, "upper_mark_eV": -0.8}, "Sn 5s": {"electrons_per_atom": 1.3, "centre_eV": -7.5, "lower_mark_eV": -8.3, "upper_mark_eV": -4.7}, "Sn 5p": {"electrons_per_atom": 2.8, "centre_eV": -2.18, "lower_mark_eV": -4.5, "upper_mark_eV": -1.0}}, "states_at_the_fermi_level_per_eV_per_atom": 0.27, "mean_states_per_eV_per_atom_in_ranges_from_the_fermi_level": {"−1.5 to 0 eV": 0.51, "−0.3 to 0 eV": 0.3, "0 to 0.3 eV": 0.33, "0 to 1.5 eV": 0.62}, "shares_at_the_fermi_level_percent": {"La 5d": 57, "Al 3p": 15, "Sn 5p": 8, "Ir 5d": 7, "La 4f": 5, "the rest": 6}, "states_at_the_fermi_level_per_eV_per_atom_of_its_element": {"La 5d": 0.47, "La 4f": 0.045, "Ir 5d": 0.18, "Al 3p": 0.13, "Sn 5s": 0.006, "Sn 5p": 0.098}}, "ground_state": {"method": "r²SCAN", "program": "our DFT code", "energy_above_hull_meV_per_atom": 105, "magnetic_order": "none"}, "notes_on_the_results": {"notes": ["Within 1.5 eV of the Fermi level the density of states, per eV and atom and averaged over about 0.1 eV, is highest (1.36) at the upper end of that range. Within 1.5 eV of the Fermi level it is lowest (0.27) at the Fermi level."]}, "run_times": {"this_property": ["Our DFT code, r²SCAN single point with density of states (9 atoms, 288 k-points, 1,500-point k-mesh for the density of states): 24 s on 16 vCPUs (AMD EPYC)."]}}